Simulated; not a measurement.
{"formula": "TaAl3", "space_group": "I4/mmm", "property": "relaxed structure and ground state", "method": {"name": "HSEsol", "program": "dft", "in_general": "The crystal is relaxed with density functional theory in a plane-wave PAW code, using HSEsol, a hybrid of PBEsol with a quarter of exact exchange at short range, with spin. DFT starts from a learned potential's guess (PET-MAD or PET-OMat) where that lies near the starting structure, and from the starting structure too where the guess goes far. A few collinear magnetic orders are tried wherever a moment survives, and the relaxation keeps the starting symmetry unless such an order lowers it. All this is at 0 K, for perfectly ordered crystals, without zero-point energy, spin–orbit coupling, a Hubbard U or long-range dispersion forces. Here r²SCAN relaxes each crystal first and searches its magnetic orders. HSEsol then relaxes it again on a coarser k-mesh, and its energy is corrected to the usual mesh by the change that r²SCAN shows between the two. In HSE06, where we tested it, that leaves an error of about 2 meV per atom in an insulator, and up to 20 in a metal. Where both functionals give a crystal no moments and a gap of over 0.15 eV, and r²SCAN shows that the coarser mesh displaces its structure, that is corrected in the same way.", "caveats": ["HSEsol keeps HSE06's screening length, which HSE06's authors chose partly by its agreement with 13 solids' measured band gaps."]}, "notes": ["HSEsol began from r²SCAN's result, and ran on a coarser k-mesh. Its energy is corrected to the usual mesh by the change that r²SCAN shows between the two, which in a metal leaves it uncertain by 5 to 20 meV per atom."], "values": {"volume_Å3_per_atom": 15.44, "density_g_per_cm3": 7.04, "formation_energy_eV_per_atom": -0.404, "band_gap_eV": 0.0, "magnetic_order": "none"}, "structure": {"cell": {"a": 3.815, "c": 8.483}, "sites": [["Ta", "2a", 0, 0, 0], ["Al", "2b", 0, 0, 0.5], ["Al", "4d", 0, 0.5, 0.25]], "relaxed_in": "HSEsol", "starting_structure": "a measured one from the Crystallography Open Database", "before_relaxation": {"space_group": "I4/mmm", "cell": {"a": 3.841, "c": 8.54}, "sites": [["Ta", "2a", 0, 0, 0], ["Al", "2b", 0, 0, 0.5], ["Al", "4d", 0, 0.5, 0.25]]}}, "measured": ["Measured at an unlisted temperature: a = 3.841 Å and c = 8.540 Å (Condron et al., Inorganic Chemistry, 2003; COD 4312726). The relaxed volume is 2.0% smaller."], "notes_on_the_results": {"notes": ["Relaxed TaAl₃: space group I4/mmm, 4 atoms in the primitive cell, 15.44 Å³ per atom, 7.04 g/cm³", "Neighbours: Ta has 12 Al (4 at 2.70 and 8 at 2.85 Å) [cuboctahedron]. Al1 has 4 Ta at 2.70 Å and 8 Al at 2.85 Å [cuboctahedron]. Al2 has 8 Al (4 at 2.70 and 4 at 2.85 Å) and 4 Ta at 2.85 Å [cuboctahedron]. The shortest Ta–Ta distance is 3.82 Å.", "Formation energy: −0.404 eV per atom, from bcc Ta (space group Im-3m) and fcc Al (space group Fm-3m).", "Magnetism: no moments. No lower state with moments came from a search in r²SCAN, or from a start with high spins in HSEsol.", "r²SCAN had relaxed the crystal to 15.64 Å³ per atom.", "Band gap (HSEsol): none, so it is a metal."]}, "run_times": {"this_calculation": ["r²SCAN single point, 5 runs (4 atoms): from 3 s (512 k-points, spin-polarised, light settings) to 7 s (432 k-points) on 4 vCPUs, summing to 24 s.", "r²SCAN relaxation, 2 runs (4 atoms, 5 steps): 5 s (600 k-points) and 10 s (3,456 k-points) on 4 vCPUs (AMD EPYC).", "HSEsol single point, 3 runs (4 atoms, 432 k-points): from 15 s to 29 s (spin-polarised) on 16 vCPUs (AMD EPYC), summing to 68 s.", "HSEsol relaxation (4 atoms, 432 k-points, 5 steps): 82 s on 16 vCPUs (Intel Xeon).", "Together these used 43 vCPU-minutes."]}}